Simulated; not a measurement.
{"formula": "CsPuGeSe3", "space_group": "P2_1/m", "property": "refractive index and optical absorption", "method": {"name": "r²SCAN+rVV10 by independent particles, moved to HSE06's gap, without excitons, local fields, phonons or spin–orbit coupling", "program": "dft", "known_error": "We have no test on magnets, and in our tests on 54 other crystals with direct gaps over 1.2 eV, it missed the refractive index measured below the gap by 3% on average."}, "notes": ["Spin–orbit coupling, which is left out, splits a partly filled f shell, and may change the gap and this spectrum markedly.", "The onsets share the error of HSE06's gap. We have no test on such magnets, and in our tests on four magnetic dioxides of actinides HSE06 missed the measured gap by 0.3 eV on average.", "Coordinates of k are in the reciprocal axes of the conventional cell.", "The remaining notes are on the crystal's structure and ground state.", "A partly filled 5f shell has several states in r²SCAN, and a calculation can end in one that is up to 0.1 eV per atom above the lowest, with another gap and another ranking of the magnetic orders.", "r²SCAN puts the filled 5f levels of plutonium too high and the empty ones too low, so the real gap may be much wider than r²SCAN's.", "The ground state's two gaps alone don't show whether spin–orbit coupling has inverted the bands.", "With spin–orbit coupling a gap in r²SCAN+rVV10 is usually too narrow, unless the bands are inverted, so it needn't be nearer the real one than the gap without.", "r²SCAN+rVV10 can choose the wrong magnetic order, or give one to a crystal that really has none."], "caution": "Some of these results are doubtful; see the notes after them.", "values": {"refractive_index_at_long_wavelengths": 2.56, "electronic_permittivity": 6.57, "refractive_index_at_589_nm": 2.87, "refractive_index_at_589_nm_by_polarisation": {"at 17° from c": 2.5, "at 38° from a": 2.86, "along b": 3.23}, "birefringence_at_long_wavelengths": 0.509, "birefringence_at_589_nm": 0.727, "abbe_number": null, "onset_of_direct_absorption_at_1_per_μm_eV": 1.49, "onset_above_band_gap_eV": 0.26, "onset_of_direct_absorption_at_10_per_μm_eV": 2.27, "direct_absorption_at_589_nm_per_μm": 4.8, "efficiency_of_an_ideal_solar_cell_0.5_μm_thick_by_direct_absorption_percent": 26.2}, "structure": {"cell": {"a": 9.092, "b": 4.085, "c": 11.572, "beta": 110.61}, "sites": [["Cs", "2e", 0.2402, 0.25, 0.2842], ["Pu", "2e", 0.64, 0.25, 0.1583], ["Ge", "2e", 0.1245, 0.25, 0.5578], ["Se", "2e", 0.1117, 0.25, 0.7648], ["Se", "2e", 0.5992, 0.25, 0.8988], ["Se", "2e", 0.682, 0.25, 0.4236]], "relaxed_in": "r²SCAN+rVV10", "starting_structure": "a calculated one from the Alexandria database"}, "ground_state": {"method": "r²SCAN+rVV10", "program": "dft", "energy_above_hull_meV_per_atom": 48, "magnetic_order": "ferromagnetic", "kind_of_order_is_decided_in_this_method": false}, "notes_on_the_results": {"notes": ["Every transition is moved up by 0.72 eV, which makes the least direct gap 1.28 eV, as in HSE06. The band gap in HSE06 is 1.23 eV, and without a phonon or the flip of a spin nothing is absorbed between the two.", "The transition across r²SCAN+rVV10's least direct gap, at the zone-boundary point k = (0, 0, 0.5), is weak: its Kane energy 2|p|²/m is 0.04 eV, as a mean over polarisations. The first transition at that point whose mean Kane energy is 1 eV or more lies 0.99 eV higher.", "Some polarisation reaches 1 per μm at 1.44 eV, and at 2.11 eV all of them do, a spread of 0.67 eV. The first polarisation lies at 55° from a and the last at 25° from c, 81° apart.", "Up to 8 eV, the mean ε₂, smoothed by 0.1 eV, has 6 peaks, of which the lowest in energy and the most prominent are 1.5 at 1.7 eV, 5.4 at 3.3 eV, 6.7 at 4.4 eV and 6.6 at 5.5 eV.", "Light of 589 nm lies above the direct gap, so the index there is the real part of a complex one, which we haven't tested and which can change fast with the wavelength. The mean index rises by 0.1534 from 656 to 486 nm, for an Abbe number of 12.2, which doesn't count, since the crystal absorbs at or near those wavelengths.", "Sunlight (AM1.5G) offers 38.6 mA/cm² above the band gap of 1.23 eV, of which a film 500 nm thick on a mirror, with no reflection at its front, absorbs 30.6. With only the radiative loss of a perfect absorber with that gap, a film's efficiency would be 26.2%. That is as uncertain as the absorption near the edge.", "The shift exceeds the gap that it corrects, so the strength of the absorption near the edge is uncertain. Where that absorption is strong, the index is uncertain too, even at long wavelengths. In a magnet one shift for all transitions is crude, and those within an ion's own shell, which colour many such crystals, are missing. Its magnetic order, with its orbitals, has less symmetry than the given structure, and so adds to any difference between polarisations. Domains, or warmth, would average that part out. With Pu, spin–orbit coupling could lower the edge by anything from almost nothing to about 1.2 eV, and no value from this spectrum is corrected for that. If p, d or f levels of Pu form a band edge, spin–orbit coupling mixes them, which can brighten a weak or forbidden transition, though not one that parity forbids, and can shrink the spread between polarisations. r²SCAN+rVV10 misplaces the f levels of Pu, so the transitions from or to them are unreliable.", "The remaining notes are on the crystal's structure and ground state.", "The ground state's moments on plutonium are the spins alone, without the orbital moments that spin–orbit coupling brings. The real moments on plutonium, and their order, may be quite different, or they may vanish.", "The magnetic order is undecided, since the lowest states are too close to rank with confidence.", "The gap depends on the order: in r²SCAN+rVV10 and on the same k-points, another state, with opposed spins and no net moment, has a gap that is 0.07 eV wider."]}, "run_times": {"this_property": ["HSE06 single point with band energies, 2 runs (12 atoms, 24 k-points, bands at 6 k-points, spin-polarised): 25 to 38 min each on 16 vCPUs (Intel Xeon).", "PBEsol+U single point, with its SCF unconverged (12 atoms, 8 k-points, spin-polarised): 1.8 min on 4 vCPUs (Intel Xeon).", "PBEsol+U single point, 6 runs (12 atoms, 8 k-points, spin-polarised): 28 s to 8.4 min each on 4 vCPUs (Intel Xeon), summing to 19 min.", "PBEsol+U single point (12 atoms, 8 k-points, spin-polarised): 93 s on 16 vCPUs (Intel Xeon).", "PBEsol+U search for the lowest filling of the orbitals (12 atoms, 8 k-points, spin-polarised, light settings): 8.2 min on 4 vCPUs (Intel Xeon).", "r²SCAN+rVV10 single point with independent-particle optics, with its SCF unconverged (12 atoms, 96 k-points, 94 empty bands, spin-polarised): 5.6 min on 16 vCPUs (Intel Xeon).", "r²SCAN+rVV10 single point with independent-particle optics (12 atoms, 96 k-points, 94 empty bands, k·p interpolation between the k-points, spin-polarised): 34 min on 32 vCPUs (Intel Xeon).", "r²SCAN+rVV10 single point with independent-particle optics (12 atoms, 96 k-points, 1 k-point for the optics, 45 empty bands, spin-polarised): 14 min on 16 vCPUs (Intel Xeon).", "Together these used 42 vCPU-hours."]}}